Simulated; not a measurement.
{"series": "SiHBr*, on the clean faces of conductors", "what_changes": "the face", "about": "These values are gathered from the members' own records, and the series may have further members that aren't given here. A pair of members is compared in the methods that have both. The methods disagree on it if two put it in opposite orders, each by more than any stated margin, and it's otherwise too close to tell if one is within that margin. Signs are counted likewise. A percentage is null where the mean size is within the margin. Agreement between methods doesn't show that they're right.", "quantities": [{"quantity": "the energy of SiH4(g) + HBr(g) → SiHBr* + 2 H2(g), in eV", "methods_and_checks": ["Plane-wave PAW DFT. rev-vdW-DF2 made the structures and vibrations, from starts that learned potentials proposed, and r²SCAN+rVV10, optB88-vdW and RPBE are single points on those structures. optB88-vdW is close kin to rev-vdW-DF2, so their agreement shows little, and RPBE has no dispersion, so it binds large fragments too weakly. A star marks what is adsorbed. Each fragment is alone in its cell on a clean face, where a film that grows is crowded and rough. Energies are electronic, with no zero-point energy unless they say so. Against 9 binding energies of H, O and small molecules on Ru, Rh and Ir, derived from measurements, the mean absolute error was 0.33 eV (29% of the mean size) in rev-vdW-DF2, 0.49 (43%) in r²SCAN+rVV10, 0.33 (29%) in optB88-vdW and 0.29 (25%) in RPBE. In rev-vdW-DF2, all of them were too strong. RPBE's error is mostly that of NH₃ and two alkanes, which it binds too weakly or not at all. In rev-vdW-DF2, 7 differences between them of over 0.2 eV (0.61 on average) were 25% off, and 100% had the right sign. So rev-vdW-DF2 missed our pass mark (0.2 eV and 25%, with differences under 50% off and 85% right in sign). Trends between faces are barely tested. No measured case had a halogen, a precursor or a large ligand, or was on Mo or a compound."], "members": [{"member": "C49-TiSi₂(021)", "note": "In DFT 1 of its 5 starts didn't stay whole, and the lowest of those became SiH* + Br*, so this minimum may be a high and short-lived one, whose energy is no guide to how strongly the face binds it.", "rev-vdW-DF2": -1.53, "r²SCAN+rVV10": -1.65, "optB88-vdW": -1.49, "RPBE": -0.98}, {"member": "C54-TiSi₂(111)", "rev-vdW-DF2": -1.38, "r²SCAN+rVV10": -1.39, "optB88-vdW": -1.33, "RPBE": -0.84}, {"member": "C54-TiSi₂(131)", "note": "In DFT 1 of its 2 starts didn't stay whole, and the lowest of those became SiH* + Br*, so this minimum may be a high and short-lived one, whose energy is no guide to how strongly the face binds it.", "rev-vdW-DF2": -2.49, "r²SCAN+rVV10": -2.64, "optB88-vdW": -2.4, "RPBE": -1.75}, {"member": "HfSi(210)", "rev-vdW-DF2": -1.95, "r²SCAN+rVV10": -1.89, "optB88-vdW": -1.88, "RPBE": -1.11}, {"member": "Mo(110)", "note": "In DFT 2 of its 4 starts didn't stay whole, and the lowest of those became SiH* + Br*, so this minimum may be a high and short-lived one, whose energy is no guide to how strongly the face binds it.", "rev-vdW-DF2": -2.73, "r²SCAN+rVV10": -2.94, "optB88-vdW": -2.63, "RPBE": -2.2}, {"member": "Mo(321)", "note": "In DFT 2 of its 3 starts didn't stay whole, and the lowest of those became Br* + H* + Si*, so this minimum may be a high and short-lived one, whose energy is no guide to how strongly the face binds it.", "rev-vdW-DF2": -3.25, "r²SCAN+rVV10": -3.54, "optB88-vdW": -3.08, "RPBE": -2.51}, {"member": "Mo₃Si(110)", "note": "In DFT 1 of its 5 starts didn't stay whole, and the lowest of those became SiH* + Br*, so this minimum may be a high and short-lived one, whose energy is no guide to how strongly the face binds it.", "rev-vdW-DF2": -1.85, "r²SCAN+rVV10": -1.91, "optB88-vdW": -1.76, "RPBE": -1.33}, {"member": "Mo₅Si₃(110)", "rev-vdW-DF2": -1.85, "r²SCAN+rVV10": -1.87, "optB88-vdW": -1.84, "RPBE": -1.19}, {"member": "NbSi₂(10-12)", "rev-vdW-DF2": -1.74, "r²SCAN+rVV10": -1.76, "optB88-vdW": -1.59, "RPBE": -1.08}, {"member": "ScSi(010)", "note": "In DFT 3 of its 4 starts didn't stay whole, and the lowest of those became SiH* + Br*, so this minimum may be a high and short-lived one, whose energy is no guide to how strongly the face binds it.", "rev-vdW-DF2": -1.64, "r²SCAN+rVV10": -1.69, "optB88-vdW": -1.65, "RPBE": -1.3}, {"member": "TaSi₂(10-12)", "note": "It moves an atom of the slab by 1.15 Å, so it doesn't simply lie on the face as that was cut.", "rev-vdW-DF2": -1.81, "r²SCAN+rVV10": -1.83, "optB88-vdW": -1.75, "RPBE": -1.1}, {"member": "TiSi(210)", "rev-vdW-DF2": -1.77, "r²SCAN+rVV10": -1.66, "optB88-vdW": -1.69, "RPBE": -0.91}, {"member": "W(110)", "rev-vdW-DF2": -2.87, "r²SCAN+rVV10": -3.19, "optB88-vdW": -2.74, "RPBE": -2.36}, {"member": "ZrSi₂(021)", "rev-vdW-DF2": -1.7, "r²SCAN+rVV10": -1.82, "optB88-vdW": -1.66, "RPBE": -1.15}, {"member": "hexagonal MoSi₂(10-11)", "rev-vdW-DF2": -1.75, "r²SCAN+rVV10": -1.81, "optB88-vdW": -1.73, "RPBE": -1.07}, {"member": "tetragonal MoSi₂(110)", "note": "In DFT 2 of its 5 starts didn't stay whole, and the lowest of those became SiH* + Br*, so this minimum may be a high and short-lived one, whose energy is no guide to how strongly the face binds it.", "rev-vdW-DF2": -1.92, "r²SCAN+rVV10": -2.03, "optB88-vdW": -1.83, "RPBE": -1.33}, {"member": "tetragonal MoSi₂(112)", "rev-vdW-DF2": -1.54, "r²SCAN+rVV10": -1.63, "optB88-vdW": -1.51, "RPBE": -0.94}, {"member": "tetragonal WSi₂(112)", "note": "It moves distant atoms of the slab by up to 0.46 Å, so its energy may include a change of the face itself.", "rev-vdW-DF2": -1.59, "r²SCAN+rVV10": -1.7, "optB88-vdW": -1.56, "RPBE": -0.98}], "agreement": {"margin": 0.05, "all methods but RPBE": {"on_each_member's_sign": {"agree": 18, "disagree": 0}, "on_each_pair's_order": {"agree": 123, "disagree": 3, "too_close_to_tell": 27}}, "all methods": {"on_each_member's_sign": {"agree": 18, "disagree": 0}, "on_each_pair's_order": {"agree": 111, "disagree": 15, "too_close_to_tell": 27}}, "r²SCAN+rVV10 against rev-vdW-DF2": {"on_each_member's_sign": {"agree": 18, "disagree": 0}, "on_each_pair's_order": {"agree": 128, "disagree": 1, "too_close_to_tell": 24}, "mean_difference": -0.0883, "mean_absolute_difference_as_percent_of_the_mean_size": 5.5, "mean_absolute_difference_in_changes_between_members_as_percent_of_their_mean_size": 22.6}, "optB88-vdW against rev-vdW-DF2": {"on_each_member's_sign": {"agree": 18, "disagree": 0}, "on_each_pair's_order": {"agree": 131, "disagree": 1, "too_close_to_tell": 21}, "mean_difference": 0.0689, "mean_absolute_difference_as_percent_of_the_mean_size": 3.6, "mean_absolute_difference_in_changes_between_members_as_percent_of_their_mean_size": 10.4}, "RPBE against rev-vdW-DF2": {"on_each_member's_sign": {"agree": 18, "disagree": 0}, "on_each_pair's_order": {"agree": 115, "disagree": 12, "too_close_to_tell": 26}, "mean_difference": 0.624, "mean_absolute_difference_as_percent_of_the_mean_size": 31.8, "mean_absolute_difference_in_changes_between_members_as_percent_of_their_mean_size": 26.9}}}]}